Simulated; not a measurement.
{"formula": "Cs2AuH5", "space_group": "I4mm", "property": "relaxed structure and formation energy", "method": {"name": "r²SCAN", "program": "our DFT code", "known_error": "On compounds other than oxides and halides in our tests, it missed measured formation enthalpies by 0.06 eV per atom and volumes by 1.6% on average. Its competing phases and elements may have used any of our builds. Put on one zero, their energies agreed within 0.13 meV per atom in nine of ten, but about one magnetic run in fifty ended in another state."}, "notes": ["A learned potential took the relaxation's first steps, and DFT finished it. No distortion of lower symmetry was looked for, except any that an order of spins or orbitals brings, so the crystal may be unstable against one.", "The values with spin–orbit coupling rest on a further run, with no atom moved. All the others leave it out. In our tests on six compounds, our DFT code and VASP differed by 0.01 eV per atom on average in the coupling's effect on the formation energy.", "The hull is built from a list of measured and predicted phases of these elements, in the same method. Most of those were relaxed by a learned potential and then loosely by DFT, which in a few left the potential's cell as it was.", "In our tests the cohesive energies of 22 transition metals missed by 0.4 eV per atom on average, and a compound carries its elements' errors in proportion.", "The formation energy leaves out zero-point energy, which matters with so much hydrogen.", "A label such as H1 counts that element's sites, in the structure's order.", "The formation energy is relative to bcc Cs, fcc Au and H₂ molecules.", "Our list of phases has no other structure of this formula, so none was compared.", "The gap in r²SCAN is typically 20 to 30% too narrow, by our tests."], "structure": {"cell": {"a": 6.28, "c": 9.416}, "sites": [["Cs", "4b", 0, 0.5, 0], ["Au", "2a", 0, 0, 0.2383], ["H", "2a", 0, 0, 0.0325], ["H", "8c", 0.1836, 0.1836, 0.2534]], "relaxed_in": "r²SCAN", "before_relaxation": {"source": "a calculated one from the Alexandria database", "space_group": "I4mm", "cell": {"a": 6.227, "c": 9.382}, "sites": [["Cs", "4b", 0, 0.5, 0], ["Au", "2a", 0, 0, 0.2387], ["H", "2a", 0, 0, 0.0307], ["H", "8c", 0.1873, 0.1873, 0.255]]}}, "values": {"formation_energy_eV_per_atom": -0.22, "energy_above_hull_meV_per_atom": 8, "cohesive_energy_eV_per_atom": 2.28, "band_gap_eV": 1.67, "gap_is_direct": true, "least_direct_gap_eV": 1.67, "density_g_per_cm3": 4.18, "volume_Å3_per_atom": 23.21, "magnetic_order": "none", "formation_energy_with_spin_orbit_eV_per_atom": -0.236, "band_gap_with_spin_orbit_eV": 1.69, "least_direct_gap_with_spin_orbit_eV": 1.69, "dimensions_of_bonding": 3, "is_polar": true, "nearest_neighbours_Å": {"Au–H": 1.64, "Cs–H": 3.15}, "neighbours": {"Cs": "10 H (2 at 3.15, 4 at 3.27 and 4 at 3.31 Å)", "Au": "5 H (4 at 1.64 and 1 at 1.94 Å)", "H1": "1 Au at 1.94 Å and 4 Cs at 3.15 Å", "H2": "1 Au at 1.64 Å and 4 Cs (2 at 3.27 and 2 at 3.31 Å)"}, "shortest_distances_of_other_pairs_Å": {"Cs–Au": 3.86}, "lowest_mixture_of_other_formulas": [{"formula": "CsAuH3", "space_group": "I4/mmm", "share_of_atoms": 0.625, "formation_energy_eV_per_atom": -0.261, "structure_is_from": "OQMD"}, {"formula": "CsH", "space_group": "Fm-3m", "share_of_atoms": 0.25, "formation_energy_eV_per_atom": -0.26, "structure_is_from": "the Materials Project"}, {"formula": "H2", "share_of_atoms": 0.125}], "energy_above_that_mixture_meV_per_atom": 8}, "notes_on_the_results": {"notes": ["The relaxed crystal is itself among the listed phases, one from Alexandria.", "No moments survive from a start with parallel spins.", "The band gap is direct, at the zone-boundary point k = (0.5, 0.5, 0.5). Here k is in the reciprocal axes of the conventional cell."]}, "run_times": {"relaxation_and_ground_state": ["The learned potential PET-MAD, first guess at the structure, which DFT may not use (8 atoms): 14 s on 4 vCPUs (Intel Xeon).", "Our DFT code, r²SCAN single point, 3 runs (8 atoms): from 6 s (75 k-points, spin-polarised) to 9 s (75 k-points) on 4 vCPUs (AMD EPYC), summing to 22 s.", "Our DFT code, r²SCAN relaxation (8 atoms, 75 k-points, 5 steps): 8 s on 4 vCPUs (AMD EPYC).", "Our DFT code, r²SCAN single point with band energies, 2 runs (8 atoms, 75 k-points): 11 s (bands at 60 k-points) and 14 s (bands at 24 k-points) on 4 vCPUs (AMD EPYC).", "Our DFT code, r²SCAN+SOC single point with band energies (8 atoms, 75 k-points, bands at 7 k-points): 21 s on 4 vCPUs (AMD EPYC).", "Together these used 6.0 vCPU-minutes."]}}